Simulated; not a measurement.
{"formula": "Na6FeBr6Cl2", "space_group": "Fm-3m", "property": "relaxed structure and formation energy", "method": {"name": "r²SCAN+U+rVV10 (U = 2.5 eV on Fe)", "program": "dft", "known_error": "On oxides and halides with a U in our tests, it missed measured formation enthalpies by 0.03 eV per atom and volumes by 2% on average. Its competing phases and elements may have used any of our builds. Put on one zero, their energies agreed within 0.13 meV per atom in nine of ten, but about one magnetic run in fifty ended in another state."}, "notes": ["A learned potential took the relaxation's first steps, and DFT finished it. No distortion of lower symmetry was looked for, except any that an order of spins or orbitals brings, so the crystal may be unstable against one.", "The hull is built from a list of measured and predicted phases of these elements, in the same method. Most of those were relaxed by a learned potential and then loosely by DFT, which in a few left the potential's cell as it was.", "The energies of the metals with a U, and of O₂, F₂ and Cl₂, each have a shift that is fitted to measured formation enthalpies.", "The formation energy is relative to bcc Na, Fe's fitted energy, solid Br₂ and Cl₂'s fitted energy.", "Our list of phases has no other structure of this formula, so none was compared.", "Its gap is called direct or indirect in the zone of the magnetic cell, which is twice as large as the crystal's primitive cell and folds its bands.", "In our tests on five chlorides and bromides, the gap in r²SCAN with a U was up to 1.5 eV too narrow.", "r²SCAN+U+rVV10 can choose the wrong magnetic order, or give one to a crystal that really has none."], "caution": "Some of these results are doubtful; see the notes after them.", "values": {"formation_energy_eV_per_atom": -1.672, "energy_above_hull_meV_per_atom": 14, "band_gap_eV": 3.24, "gap_is_direct": true, "least_direct_gap_eV": 3.24, "density_g_per_cm3": 3.24, "volume_Å3_per_atom": 25.4, "magnetic_order": "antiferromagnetic", "kind_of_order_is_decided_in_this_method": true, "net_moment_μB_per_formula_unit": 0.0, "dimensions_of_bonding": 3, "is_polar": false, "nearest_neighbours_Å": {"Fe–Br": 2.67, "Na–Cl": 2.88}, "neighbours": {"Na": "2 Cl at 2.88 Å and 4 Br at 2.88 Å [NaCl₂Br₄ octahedron, angles 82 to 98°]", "Fe": "6 Br at 2.67 Å [FeBr₆ octahedron]", "Br": "1 Fe at 2.67 Å and 4 Na at 2.88 Å", "Cl": "6 Na at 2.88 Å"}, "lowest_mixture_of_other_formulas": [{"formula": "NaBr", "space_group": "Fm-3m", "share_of_atoms": 0.533, "formation_energy_eV_per_atom": -1.8, "structure_is_from": "the Materials Project"}, {"formula": "NaCl", "space_group": "Fm-3m", "share_of_atoms": 0.267, "formation_energy_eV_per_atom": -2.091, "structure_is_from": "the Materials Project"}, {"formula": "FeBr2", "space_group": "P-3m1", "share_of_atoms": 0.2, "formation_energy_eV_per_atom": -0.838, "structure_is_from": "the Materials Project"}], "energy_above_that_mixture_meV_per_atom": 14}, "structure": {"cell": {"a": 11.507}, "sites": [["Na", "24d", 0, 0.25, 0.25], ["Fe", "4a", 0, 0, 0], ["Br", "24e", 0.2325, 0, 0], ["Cl", "8c", 0.25, 0.25, 0.25]], "relaxed_in": "r²SCAN+U+rVV10 (U = 2.5 eV on Fe)", "before_relaxation": {"source": "a calculated one, made by putting other elements into a structure from the Materials Project or the Crystallography Open Database and relaxing it with the learned potential PET-OMat", "space_group": "Fm-3m", "cell": {"a": 11.782}, "sites": [["Na", "24d", 0, 0.25, 0.25], ["Fe", "4a", 0, 0, 0], ["Br", "24e", 0.2264, 0, 0], ["Cl", "8c", 0.25, 0.25, 0.25]]}}, "notes_on_the_results": {"notes": ["Through its 4 Br and 2 Cl, Na shares edges with 8 Na and 2 Fe, and corners with 6 Na (Na–Cl/Br–Na 172 to 180°). Through its 6 Br, Fe shares edges with 12 Na.", "The spins lie 8.1 Å or more apart and hardly couple, so they would be paramagnetic at all but the lowest temperatures.", "Occupations of the d shells' natural orbitals, out of 1 for each spin, with U = 2.5 eV on Fe: Fe, majority 1.00 × 5 and minority 0.99, 0.13, 0.10, 0.02 × 2.", "The electrons with a U may settle in several states, and this is the lowest that a search found in this cell. The orbitals with a U have less symmetry than the starting structure, and the atoms were free to follow."]}, "run_times": {"relaxation_and_ground_state": ["The learned potential PET-OMat, first guess at the structure, which DFT may not use (15 atoms): 6 s on 4 vCPUs (AMD EPYC).", "r²SCAN+U+rVV10 single point, 2 runs (15 atoms, 3×3×3 k-mesh, spin-polarised): 24 to 61 s each on 4 vCPUs.", "r²SCAN+U+rVV10 search for the lowest filling of the orbitals, 3 runs (spin-polarised, light settings): from 48 s (30 atoms, 4 k-points) to 3.3 min (15 atoms, 2×2×2 k-mesh) on 4 vCPUs, summing to 5.9 min.", "r²SCAN+U+rVV10 single point, 9 runs (15 atoms): from 13 s to 30 s (both of those: 3×3×3 k-mesh, spin-polarised) on 4 vCPUs (Intel Xeon), summing to 3.2 min.", "r²SCAN+U+rVV10 single point, 4 runs (30 atoms, spin-polarised, light settings): from 9 s to 16 s (both of those: 16 k-points) on 16 vCPUs, summing to 51 s.", "r²SCAN+U+rVV10 relaxation, 6 runs (spin-polarised): from 7 s (15 atoms, 3×3×3 k-mesh, 5 steps) to 91 s (30 atoms, 64 k-points, 2 steps) on 16 vCPUs, summing to 2.6 min.", "r²SCAN+U+rVV10 single point with band energies, 2 runs (30 atoms, 64 k-points, spin-polarised): 49 s (bands at 23 k-points) and 71 s (bands at 53 k-points) on 16 vCPUs (Intel Xeon).", "Together these used 2.2 vCPU-hours."]}}